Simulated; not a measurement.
{"formula": "Sr2Ni(PO4)2", "space_group": "P2_1/c", "property": "infrared spectrum", "method": {"name": "r²SCAN+U (U = 2.4 eV on Ni), from the harmonic vibrations at Γ and the Born charges, with those charges from Berry phases, and with the electronic permittivity in HSE06", "program": "dft", "known_error": "In our tests of r²SCAN on 200 measured infrared and Raman lines of 41 crystals, half of the frequencies were within 1.6% and nine in ten within 7%, soft ones worst, but no intensity was compared with a measurement; none of those tests was on a magnet."}, "notes": ["In our tests HSE06's electronic permittivity was 5% below the measured one in MnO, and 7 to 25% below PBEsol+U's in four oxides.", "By symmetry, the optical modes are 57Ag + 57Bg, seen in Raman spectra alone; and 59Au + 58Bu, seen in infrared spectra alone.", "Only a few kinds of bond are examined in naming a mode's motion, so it may also stretch others.", "The lines are at their harmonic, transverse frequencies. Stability away from Γ wasn't calculated. Intensities are areas, averaged over directions and for a mole of the formula as it's written. A relative one has the largest as 100, and is null where symmetry forbids the line. Brackets give the direction of the field that is absorbed. Only the main shares of the kinetic energy are given.", "The remaining notes are on the crystal's structure and ground state.", "In our tests on oxides of divalent Mn or Ni, the gap in r²SCAN with a U was mostly too narrow, by up to 1.8 eV.", "r²SCAN+U can choose the wrong magnetic order, or give one to a crystal that really has none."], "caution": "Some of these results are doubtful; see the notes after them.", "structure": {"cell": {"a": 11.69, "b": 9.978, "c": 9.029, "beta": 97.47}, "sites": [["Sr", "4e", 0.153, 0.1495, 0.6662], ["Sr", "4e", 0.189, 0.727, 0.3382], ["Sr", "4e", 0.494, 0.6155, 0.6957], ["Ni", "2a", 0, 0, 0], ["Ni", "4e", 0.3244, 0.1094, 0.3739], ["P", "4e", 0.043, 0.0678, 0.2889], ["P", "4e", 0.2873, 0.0739, 0.9911], ["P", "4e", 0.374, 0.6011, 0.0625], ["O", "4e", 0.0215, 0.1558, 0.1428], ["O", "4e", 0.0562, 0.5767, 0.7298], ["O", "4e", 0.0633, 0.5824, 0.1308], ["O", "4e", 0.1515, 0.1172, 0.3873], ["O", "4e", 0.1651, 0.0203, 0.9343], ["O", "4e", 0.2948, 0.7073, 0.1155], ["O", "4e", 0.296, 0.1296, 0.1494], ["O", "4e", 0.3152, 0.1882, 0.8846], ["O", "4e", 0.3441, 0.045, 0.6025], ["O", "4e", 0.3572, 0.6019, 0.8883], ["O", "4e", 0.3737, 0.5384, 0.4701], ["O", "4e", 0.4985, 0.6321, 0.1322]], "relaxed_in": "r²SCAN+U (U = 2.4 eV on Ni)", "starting_structure": "a measured one from the Crystallography Open Database"}, "values": {"infrared_active_lines": 117, "strongest_line_cm-1": 1023, "its_intensity_km_per_mol": 730, "total_intensity_km_per_mol": 7467, "highest_polar_longitudinal_frequency_cm-1": 1158, "lines": [{"frequency_cm-1": 53, "symmetry": "Au (∥ b)", "relative_intensity": 2, "raman_active": false, "kinetic_energy": "Sr 47%, O 36%"}, {"frequency_cm-1": 61, "symmetry": "Ag", "relative_intensity": null, "raman_active": true, "kinetic_energy": "Sr 63%, O 25%"}, {"frequency_cm-1": 64, "symmetry": "Bu (⊥ b)", "relative_intensity": 0, "raman_active": false, "kinetic_energy": "Sr 58%, O 30%"}, {"frequency_cm-1": 66, "symmetry": "Au (∥ b)", "relative_intensity": 0, "raman_active": false, "kinetic_energy": "Sr 43%, O 34%"}, {"frequency_cm-1": 67, "symmetry": "Bg", "relative_intensity": null, "raman_active": true, "kinetic_energy": "Sr 42%, O 39%"}, {"frequency_cm-1": 75, "symmetry": "Bg", "relative_intensity": null, "raman_active": true, "kinetic_energy": "Sr 68%, O 22%"}, {"frequency_cm-1": 76, "symmetry": "Au (∥ b)", "relative_intensity": 1, "raman_active": false, "kinetic_energy": "Sr 39%, O 35%, Ni 15%"}, {"frequency_cm-1": 78, "symmetry": "Ag", "relative_intensity": null, "raman_active": true, "kinetic_energy": "Sr 74%, O 22%"}, {"frequency_cm-1": 81, "symmetry": "Bu (⊥ b)", "relative_intensity": 2, "raman_active": false, "kinetic_energy": "Sr 48%, O 34%"}, {"frequency_cm-1": 82, "symmetry": "Ag", "relative_intensity": null, "raman_active": true, "kinetic_energy": "Sr 59%, O 28%"}, {"frequency_cm-1": 84, "symmetry": "Bu (⊥ b)", "relative_intensity": 0, "raman_active": false, "kinetic_energy": "Sr 54%, O 30%"}, {"frequency_cm-1": 87, "symmetry": "Bg", "relative_intensity": null, "raman_active": true, "kinetic_energy": "O 44%, Sr 39%"}, {"frequency_cm-1": 90, "symmetry": "Au (∥ b)", "relative_intensity": 1, "raman_active": false, "kinetic_energy": "Sr 50%, O 31%"}, {"frequency_cm-1": 93, "symmetry": "Bu (⊥ b)", "relative_intensity": 1, "raman_active": false, "kinetic_energy": "Sr 51%, O 27%, Ni 16%"}, {"frequency_cm-1": 94, "symmetry": "Ag", "relative_intensity": null, "raman_active": true, "kinetic_energy": "Sr 65%, O 20%"}, {"frequency_cm-1": 96, "symmetry": "Bg", "relative_intensity": null, "raman_active": true, "kinetic_energy": "Sr 64%, O 27%"}, {"frequency_cm-1": 98, "symmetry": "Au (∥ b)", "relative_intensity": 0, "raman_active": false, "kinetic_energy": "Sr 53%, O 32%"}, {"frequency_cm-1": 100, "symmetry": "Ag", "relative_intensity": null, "raman_active": true, "kinetic_energy": "Sr 83%"}, {"frequency_cm-1": 102, "symmetry": "Bg", "relative_intensity": null, "raman_active": true, "kinetic_energy": "Sr 66%, O 22%"}, {"frequency_cm-1": 102, "symmetry": "Bu (⊥ b)", "relative_intensity": 0, "raman_active": false, "kinetic_energy": "O 46%, Sr 36%"}, {"frequency_cm-1": 104, "symmetry": "Ag", "relative_intensity": null, "raman_active": true, "kinetic_energy": "Sr 50%, O 34%"}, {"frequency_cm-1": 108, "symmetry": "Au (∥ b)", "relative_intensity": 0, "raman_active": false, "kinetic_energy": "O 42%, Sr 30%, Ni 16%"}, {"frequency_cm-1": 109, "symmetry": "Au (∥ b)", "relative_intensity": 3, "raman_active": false, "kinetic_energy": "Sr 70%, O 21%"}, {"frequency_cm-1": 111, "symmetry": "Bu (⊥ b)", "relative_intensity": 0, "raman_active": false, "kinetic_energy": "Sr 75%, O 17%"}, {"frequency_cm-1": 111, "symmetry": "Ag", "relative_intensity": null, "raman_active": true, "kinetic_energy": "Sr 55%, O 29%"}, {"frequency_cm-1": 113, "symmetry": "Bg", "relative_intensity": null, "raman_active": true, "kinetic_energy": "Sr 67%, O 19%"}, {"frequency_cm-1": 116, "symmetry": "Bg", "relative_intensity": null, "raman_active": true, "kinetic_energy": "Sr 71%, O 19%"}, {"frequency_cm-1": 116, "symmetry": "Au (∥ b)", "relative_intensity": 1, "raman_active": false, "kinetic_energy": "Sr 43%, O 37%"}, {"frequency_cm-1": 119, "symmetry": "Bg", "relative_intensity": null, "raman_active": true, "kinetic_energy": "Sr 71%, O 22%"}, {"frequency_cm-1": 121, "symmetry": "Ag", "relative_intensity": null, "raman_active": true, "kinetic_energy": "Sr 67%, O 27%"}, {"frequency_cm-1": 121, "symmetry": "Au (∥ b)", "relative_intensity": 3, "raman_active": false, "kinetic_energy": "Sr 55%, O 23%"}, {"frequency_cm-1": 121, "symmetry": "Bu (⊥ b)", "relative_intensity": 4, "raman_active": false, "kinetic_energy": "Sr 46%, O 31%"}, {"frequency_cm-1": 126, "symmetry": "Bu (⊥ b)", "relative_intensity": 4, "raman_active": false, "kinetic_energy": "Sr 54%, O 25%, Ni 15%"}, {"frequency_cm-1": 127, "symmetry": "Au (∥ b)", "relative_intensity": 0, "raman_active": false, "kinetic_energy": "Sr 62%, O 18%"}, {"frequency_cm-1": 128, "symmetry": "Ag", "relative_intensity": null, "raman_active": true, "kinetic_energy": "O 61%, Sr 27%"}, {"frequency_cm-1": 128, "symmetry": "Bu (⊥ b)", "relative_intensity": 1, "raman_active": false, "kinetic_energy": "O 36%, Sr 32%, Ni 26%"}, {"frequency_cm-1": 135, "symmetry": "Ag", "relative_intensity": null, "raman_active": true, "kinetic_energy": "Sr 50%, O 35%"}, {"frequency_cm-1": 138, "symmetry": "Au (∥ b)", "relative_intensity": 0, "raman_active": false, "kinetic_energy": "O 49%, Sr 37%"}, {"frequency_cm-1": 139, "symmetry": "Bg", "relative_intensity": null, "raman_active": true, "kinetic_energy": "O 44%, Sr 38%"}, {"frequency_cm-1": 139, "symmetry": "Bg", "relative_intensity": null, "raman_active": true, "kinetic_energy": "Sr 60%, O 26%"}, {"frequency_cm-1": 140, "symmetry": "Ag", "relative_intensity": null, "raman_active": true, "kinetic_energy": "Sr 43%, O 42%"}, {"frequency_cm-1": 142, "symmetry": "Au (∥ b)", "relative_intensity": 0, "raman_active": false, "kinetic_energy": "Sr 55%, O 24%"}, {"frequency_cm-1": 144, "symmetry": "Bu (⊥ b)", "relative_intensity": 0, "raman_active": false, "kinetic_energy": "Sr 55%, O 26%"}, {"frequency_cm-1": 146, "symmetry": "Ag", "relative_intensity": null, "raman_active": true, "kinetic_energy": "O 46%, Sr 35%"}, {"frequency_cm-1": 151, "symmetry": "Bg", "relative_intensity": null, "raman_active": true, "kinetic_energy": "O 60%, Sr 27%"}, {"frequency_cm-1": 152, "symmetry": "Bu (⊥ b)", "relative_intensity": 7, "raman_active": false, "kinetic_energy": "Sr 41%, O 38%"}, {"frequency_cm-1": 155, "symmetry": "Bu (⊥ b)", "relative_intensity": 8, "raman_active": false, "kinetic_energy": "Sr 38%, O 32%, Ni 25%"}, {"frequency_cm-1": 156, "symmetry": "Bg", "relative_intensity": null, "raman_active": true, "kinetic_energy": "O 52%, Sr 24%"}, {"frequency_cm-1": 157, "symmetry": "Au (∥ b)", "relative_intensity": 0, "raman_active": false, "kinetic_energy": "O 46%, Sr 35%"}, {"frequency_cm-1": 157, "symmetry": "Ag", "relative_intensity": null, "raman_active": true, "kinetic_energy": "O 32%, Ni 28%, Sr 26%"}, {"frequency_cm-1": 163, "symmetry": "Au (∥ b)", "relative_intensity": 0, "raman_active": false, "kinetic_energy": "O 47%, Ni 23%, Sr 16%"}, {"frequency_cm-1": 164, "symmetry": "Ag", "relative_intensity": null, "raman_active": true, "kinetic_energy": "O 44%, Sr 34%"}, {"frequency_cm-1": 165, "symmetry": "Au (∥ b)", "relative_intensity": 0, "raman_active": false, "kinetic_energy": "Sr 43%, O 30%, Ni 20%"}, {"frequency_cm-1": 165, "symmetry": "Bu (⊥ b)", "relative_intensity": 5, "raman_active": false, "kinetic_energy": "O 46%, Sr 38%"}, {"frequency_cm-1": 169, "symmetry": "Bg", "relative_intensity": null, "raman_active": true, "kinetic_energy": "Sr 55%, O 34%"}, {"frequency_cm-1": 171, "symmetry": "Bu (⊥ b)", "relative_intensity": 4, "raman_active": false, "kinetic_energy": "Ni 41%, O 36%, Sr 20%"}, {"frequency_cm-1": 172, "symmetry": "Au (∥ b)", "relative_intensity": 5, "raman_active": false, "kinetic_energy": "Ni 39%, Sr 30%, O 28%"}, {"frequency_cm-1": 173, "symmetry": "Bu (⊥ b)", "relative_intensity": 4, "raman_active": false, "kinetic_energy": "O 38%, Sr 33%, Ni 18%"}, {"frequency_cm-1": 173, "symmetry": "Ag", "relative_intensity": null, "raman_active": true, "kinetic_energy": "O 57%, Sr 24%"}, {"frequency_cm-1": 174, "symmetry": "Bg", "relative_intensity": null, "raman_active": true, "kinetic_energy": "O 53%, Sr 30%"}, {"frequency_cm-1": 176, "symmetry": "Ag", "relative_intensity": null, "raman_active": true, "kinetic_energy": "O 51%, Ni 22%"}, {"frequency_cm-1": 181, "symmetry": "Au (∥ b)", "relative_intensity": 5, "raman_active": false, "kinetic_energy": "O 56%, Sr 28%"}, {"frequency_cm-1": 183, "symmetry": "Bg", "relative_intensity": null, "raman_active": true, "kinetic_energy": "O 47%, Sr 30%, P 17%"}, {"frequency_cm-1": 187, "symmetry": "Bu (⊥ b)", "relative_intensity": 0, "raman_active": false, "kinetic_energy": "O 40%, Ni 27%, Sr 19%"}, {"frequency_cm-1": 188, "symmetry": "Bg", "relative_intensity": null, "raman_active": true, "kinetic_energy": "O 56%, Sr 17%, Ni 16%"}, {"frequency_cm-1": 190, "symmetry": "Au (∥ b)", "relative_intensity": 2, "raman_active": false, "kinetic_energy": "O 58%, Ni 23%"}, {"frequency_cm-1": 191, "symmetry": "Bu (⊥ b)", "relative_intensity": 1, "raman_active": false, "kinetic_energy": "O 50%, Ni 27%"}, {"frequency_cm-1": 192, "symmetry": "Ag", "relative_intensity": null, "raman_active": true, "kinetic_energy": "O 56%, Sr 21%, P 18%", "motion": "shifts PO₄ groups"}, {"frequency_cm-1": 193, "symmetry": "Bg", "relative_intensity": null, "raman_active": true, "kinetic_energy": "O 74%", "motion": "turns PO₄ groups"}, {"frequency_cm-1": 199, "symmetry": "Bu (⊥ b)", "relative_intensity": 2, "raman_active": false, "kinetic_energy": "O 68%, P 16%"}, {"frequency_cm-1": 202, "symmetry": "Au (∥ b)", "relative_intensity": 0, "raman_active": false, "kinetic_energy": "O 60%, Ni 19%"}, {"frequency_cm-1": 202, "symmetry": "Bg", "relative_intensity": null, "raman_active": true, "kinetic_energy": "O 48%, Sr 25%"}, {"frequency_cm-1": 204, "symmetry": "Ag", "relative_intensity": null, "raman_active": true, "kinetic_energy": "O 64%, Sr 18%"}, {"frequency_cm-1": 208, "symmetry": "Ag", "relative_intensity": null, "raman_active": true, "kinetic_energy": "O 80%", "motion": "turns PO₄ groups"}, {"frequency_cm-1": 208, "symmetry": "Bu (⊥ b)", "relative_intensity": 0, "raman_active": false, "kinetic_energy": "O 62%, Ni 17%"}, {"frequency_cm-1": 211, "symmetry": "Au (∥ b)", "relative_intensity": 2, "raman_active": false, "kinetic_energy": "O 63%, Ni 18%"}, {"frequency_cm-1": 214, "symmetry": "Bg", "relative_intensity": null, "raman_active": true, "kinetic_energy": "O 68%, Sr 17%"}, {"frequency_cm-1": 215, "symmetry": "Ag", "relative_intensity": null, "raman_active": true, "kinetic_energy": "O 67%, P 15%"}, {"frequency_cm-1": 215, "symmetry": "Au (∥ b)", "relative_intensity": 0, "raman_active": false, "kinetic_energy": "O 51%, Ni 31%"}, {"frequency_cm-1": 215, "symmetry": "Bu (⊥ b)", "relative_intensity": 0, "raman_active": false, "kinetic_energy": "O 80%", "motion": "turns PO₄ groups"}, {"frequency_cm-1": 218, "symmetry": "Bg", "relative_intensity": null, "raman_active": true, "kinetic_energy": "O 62%"}, {"frequency_cm-1": 221, "symmetry": "Au (∥ b)", "relative_intensity": 0, "raman_active": false, "kinetic_energy": "O 40%, Ni 38%"}, {"frequency_cm-1": 223, "symmetry": "Bg", "relative_intensity": null, "raman_active": true, "kinetic_energy": "O 63%"}, {"frequency_cm-1": 226, "symmetry": "Au (∥ b)", "relative_intensity": 2, "raman_active": false, "kinetic_energy": "O 70%, Ni 17%"}, {"frequency_cm-1": 226, "symmetry": "Bu (⊥ b)", "relative_intensity": 5, "raman_active": false, "kinetic_energy": "O 57%, Ni 27%"}, {"frequency_cm-1": 226, "symmetry": "Ag", "relative_intensity": null, "raman_active": true, "kinetic_energy": "O 75%", "motion": "turns PO₄ groups"}, {"frequency_cm-1": 231, "symmetry": "Ag", "relative_intensity": null, "raman_active": true, "kinetic_energy": "O 70%"}, {"frequency_cm-1": 234, "symmetry": "Bg", "relative_intensity": null, "raman_active": true, "kinetic_energy": "O 63%, P 19%, Ni 15%"}, {"frequency_cm-1": 236, "symmetry": "Bu (⊥ b)", "relative_intensity": 11, "raman_active": false, "kinetic_energy": "O 55%, Ni 24%"}, {"frequency_cm-1": 237, "symmetry": "Au (∥ b)", "relative_intensity": 0, "raman_active": false, "kinetic_energy": "O 66%"}, {"frequency_cm-1": 238, "symmetry": "Bu (⊥ b)", "relative_intensity": 18, "raman_active": false, "kinetic_energy": "O 59%"}, {"frequency_cm-1": 239, "symmetry": "Bu (⊥ b)", "relative_intensity": 13, "raman_active": false, "kinetic_energy": "O 56%, Ni 25%"}, {"frequency_cm-1": 240, "symmetry": "Au (∥ b)", "relative_intensity": 3, "raman_active": false, "kinetic_energy": "O 75%", "motion": "turns PO₄ groups"}, {"frequency_cm-1": 241, "symmetry": "Ag", "relative_intensity": null, "raman_active": true, "kinetic_energy": "O 83%", "motion": "turns PO₄ groups"}, {"frequency_cm-1": 244, "symmetry": "Ag", "relative_intensity": null, "raman_active": true, "kinetic_energy": "O 51%, Ni 26%"}, {"frequency_cm-1": 247, "symmetry": "Bg", "relative_intensity": null, "raman_active": true, "kinetic_energy": "O 65%, Ni 22%"}, {"frequency_cm-1": 250, "symmetry": "Ag", "relative_intensity": null, "raman_active": true, "kinetic_energy": "O 69%, P 16%"}, {"frequency_cm-1": 252, "symmetry": "Bg", "relative_intensity": null, "raman_active": true, "kinetic_energy": "O 65%, Ni 19%"}, {"frequency_cm-1": 255, "symmetry": "Au (∥ b)", "relative_intensity": 4, "raman_active": false, "kinetic_energy": "O 66%, Ni 18%"}, {"frequency_cm-1": 258, "symmetry": "Bu (⊥ b)", "relative_intensity": 1, "raman_active": false, "kinetic_energy": "O 67%, P 16%"}, {"frequency_cm-1": 261, "symmetry": "Au (∥ b)", "relative_intensity": 0, "raman_active": false, "kinetic_energy": "O 68%, P 18%"}, {"frequency_cm-1": 262, "symmetry": "Bg", "relative_intensity": null, "raman_active": true, "kinetic_energy": "O 75%"}, {"frequency_cm-1": 263, "symmetry": "Bu (⊥ b)", "relative_intensity": 10, "raman_active": false, "kinetic_energy": "O 66%"}, {"frequency_cm-1": 265, "symmetry": "Bg", "relative_intensity": null, "raman_active": true, "kinetic_energy": "O 58%, Ni 21%"}, {"frequency_cm-1": 268, "symmetry": "Bu (⊥ b)", "relative_intensity": 21, "raman_active": false, "kinetic_energy": "O 65%, Ni 24%"}, {"frequency_cm-1": 271, "symmetry": "Ag", "relative_intensity": null, "raman_active": true, "kinetic_energy": "O 64%, Ni 17%"}, {"frequency_cm-1": 273, "symmetry": "Au (∥ b)", "relative_intensity": 11, "raman_active": false, "kinetic_energy": "O 56%, Ni 32%"}, {"frequency_cm-1": 275, "symmetry": "Ag", "relative_intensity": null, "raman_active": true, "kinetic_energy": "O 65%, Ni 16%"}, {"frequency_cm-1": 275, "symmetry": "Au (∥ b)", "relative_intensity": 0, "raman_active": false, "kinetic_energy": "O 51%, Ni 31%"}, {"frequency_cm-1": 276, "symmetry": "Bg", "relative_intensity": null, "raman_active": true, "kinetic_energy": "O 59%, Ni 29%"}, {"frequency_cm-1": 279, "symmetry": "Bg", "relative_intensity": null, "raman_active": true, "kinetic_energy": "O 64%, P 18%"}, {"frequency_cm-1": 282, "symmetry": "Bu (⊥ b)", "relative_intensity": 1, "raman_active": false, "kinetic_energy": "O 65%"}, {"frequency_cm-1": 286, "symmetry": "Au (∥ b)", "relative_intensity": 2, "raman_active": false, "kinetic_energy": "O 62%, Ni 25%"}, {"frequency_cm-1": 288, "symmetry": "Ag", "relative_intensity": null, "raman_active": true, "kinetic_energy": "O 66%, P 20%"}, {"frequency_cm-1": 291, "symmetry": "Bg", "relative_intensity": null, "raman_active": true, "kinetic_energy": "O 71%"}, {"frequency_cm-1": 293, "symmetry": "Bu (⊥ b)", "relative_intensity": 10, "raman_active": false, "kinetic_energy": "O 69%"}, {"frequency_cm-1": 294, "symmetry": "Au (∥ b)", "relative_intensity": 8, "raman_active": false, "kinetic_energy": "O 69%"}, {"frequency_cm-1": 303, "symmetry": "Ag", "relative_intensity": null, "raman_active": true, "kinetic_energy": "O 68%"}, {"frequency_cm-1": 304, "symmetry": "Bg", "relative_intensity": null, "raman_active": true, "kinetic_energy": "O 81%", "motion": "turns PO₄ groups"}, {"frequency_cm-1": 313, "symmetry": "Ag", "relative_intensity": null, "raman_active": true, "kinetic_energy": "O 63%, Ni 30%"}, {"frequency_cm-1": 313, "symmetry": "Bu (⊥ b)", "relative_intensity": 7, "raman_active": false, "kinetic_energy": "O 52%, Ni 41%", "motion": "stretches Ni–O"}, {"frequency_cm-1": 351, "symmetry": "Au (∥ b)", "relative_intensity": 2, "raman_active": false, "kinetic_energy": "O 49%, Ni 42%"}, {"frequency_cm-1": 355, "symmetry": "Bu (⊥ b)", "relative_intensity": 6, "raman_active": false, "kinetic_energy": "O 52%, Ni 36%"}, {"frequency_cm-1": 387, "symmetry": "Ag", "relative_intensity": null, "raman_active": true, "kinetic_energy": "O 98%", "motion": "bends PO₄ groups"}, {"frequency_cm-1": 391, "symmetry": "Bg", "relative_intensity": null, "raman_active": true, "kinetic_energy": "O 98%", "motion": "bends PO₄ groups"}, {"frequency_cm-1": 402, "symmetry": "Bu (⊥ b)", "relative_intensity": 0, "raman_active": false, "kinetic_energy": "O 99%", "motion": "bends PO₄ groups"}, {"frequency_cm-1": 405, "symmetry": "Au (∥ b)", "relative_intensity": 0, "raman_active": false, "kinetic_energy": "O 99%", "motion": "bends PO₄ groups"}, {"frequency_cm-1": 411, "symmetry": "Ag", "relative_intensity": null, "raman_active": true, "kinetic_energy": "O 99%", "motion": "bends PO₄ groups"}, {"frequency_cm-1": 415, "symmetry": "Bg", "relative_intensity": null, "raman_active": true, "kinetic_energy": "O 98%", "motion": "bends PO₄ groups"}, {"frequency_cm-1": 416, "symmetry": "Au (∥ b)", "relative_intensity": 0, "raman_active": false, "kinetic_energy": "O 97%", "motion": "bends PO₄ groups"}, {"frequency_cm-1": 418, "symmetry": "Bu (⊥ b)", "relative_intensity": 0, "raman_active": false, "kinetic_energy": "O 98%", "motion": "bends PO₄ groups"}, {"frequency_cm-1": 421, "symmetry": "Bg", "relative_intensity": null, "raman_active": true, "kinetic_energy": "O 97%", "motion": "bends PO₄ groups"}, {"frequency_cm-1": 423, "symmetry": "Bu (⊥ b)", "relative_intensity": 0, "raman_active": false, "kinetic_energy": "O 97%", "motion": "bends PO₄ groups"}, {"frequency_cm-1": 428, "symmetry": "Ag", "relative_intensity": null, "raman_active": true, "kinetic_energy": "O 97%", "motion": "bends PO₄ groups"}, {"frequency_cm-1": 437, "symmetry": "Au (∥ b)", "relative_intensity": 0, "raman_active": false, "kinetic_energy": "O 98%", "motion": "bends PO₄ groups"}, {"frequency_cm-1": 440, "symmetry": "Ag", "relative_intensity": null, "raman_active": true, "kinetic_energy": "O 98%", "motion": "bends PO₄ groups"}, {"frequency_cm-1": 442, "symmetry": "Bu (⊥ b)", "relative_intensity": 0, "raman_active": false, "kinetic_energy": "O 97%", "motion": "bends PO₄ groups"}, {"frequency_cm-1": 447, "symmetry": "Bg", "relative_intensity": null, "raman_active": true, "kinetic_energy": "O 96%", "motion": "bends PO₄ groups"}, {"frequency_cm-1": 449, "symmetry": "Au (∥ b)", "relative_intensity": 0, "raman_active": false, "kinetic_energy": "O 97%", "motion": "bends PO₄ groups"}, {"frequency_cm-1": 460, "symmetry": "Ag", "relative_intensity": null, "raman_active": true, "kinetic_energy": "O 98%", "motion": "bends PO₄ groups"}, {"frequency_cm-1": 470, "symmetry": "Bg", "relative_intensity": null, "raman_active": true, "kinetic_energy": "O 97%", "motion": "bends PO₄ groups"}, {"frequency_cm-1": 482, "symmetry": "Au (∥ b)", "relative_intensity": 0, "raman_active": false, "kinetic_energy": "O 98%", "motion": "bends PO₄ groups"}, {"frequency_cm-1": 484, "symmetry": "Bu (⊥ b)", "relative_intensity": 2, "raman_active": false, "kinetic_energy": "O 92%", "motion": "bends PO₄ groups"}, {"frequency_cm-1": 487, "symmetry": "Bu (⊥ b)", "relative_intensity": 0, "raman_active": false, "kinetic_energy": "O 94%", "motion": "bends PO₄ groups"}, {"frequency_cm-1": 489, "symmetry": "Bg", "relative_intensity": null, "raman_active": true, "kinetic_energy": "O 92%", "motion": "bends PO₄ groups"}, {"frequency_cm-1": 493, "symmetry": "Ag", "relative_intensity": null, "raman_active": true, "kinetic_energy": "O 93%", "motion": "bends PO₄ groups"}, {"frequency_cm-1": 497, "symmetry": "Au (∥ b)", "relative_intensity": 0, "raman_active": false, "kinetic_energy": "O 86%", "motion": "bends PO₄ groups"}, {"frequency_cm-1": 522, "symmetry": "Bu (⊥ b)", "relative_intensity": 13, "raman_active": false, "kinetic_energy": "O 78%, P 22%", "motion": "bends PO₄ groups"}, {"frequency_cm-1": 524, "symmetry": "Au (∥ b)", "relative_intensity": 0, "raman_active": false, "kinetic_energy": "O 77%, P 22%", "motion": "bends PO₄ groups"}, {"frequency_cm-1": 532, "symmetry": "Ag", "relative_intensity": null, "raman_active": true, "kinetic_energy": "O 78%, P 22%", "motion": "bends PO₄ groups"}, {"frequency_cm-1": 536, "symmetry": "Bg", "relative_intensity": null, "raman_active": true, "kinetic_energy": "O 79%, P 21%", "motion": "bends PO₄ groups"}, {"frequency_cm-1": 546, "symmetry": "Bu (⊥ b)", "relative_intensity": 9, "raman_active": false, "kinetic_energy": "O 76%, P 22%", "motion": "bends PO₄ groups"}, {"frequency_cm-1": 547, "symmetry": "Au (∥ b)", "relative_intensity": 10, "raman_active": false, "kinetic_energy": "O 75%, P 25%", "motion": "bends PO₄ groups"}, {"frequency_cm-1": 549, "symmetry": "Bg", "relative_intensity": null, "raman_active": true, "kinetic_energy": "O 76%, P 23%", "motion": "bends PO₄ groups"}, {"frequency_cm-1": 554, "symmetry": "Ag", "relative_intensity": null, "raman_active": true, "kinetic_energy": "O 76%, P 23%", "motion": "bends PO₄ groups"}, {"frequency_cm-1": 554, "symmetry": "Ag", "relative_intensity": null, "raman_active": true, "kinetic_energy": "O 80%, P 19%", "motion": "bends PO₄ groups"}, {"frequency_cm-1": 555, "symmetry": "Bu (⊥ b)", "relative_intensity": 12, "raman_active": false, "kinetic_energy": "O 75%, P 24%", "motion": "bends PO₄ groups"}, {"frequency_cm-1": 556, "symmetry": "Au (∥ b)", "relative_intensity": 0, "raman_active": false, "kinetic_energy": "O 76%, P 20%", "motion": "bends PO₄ groups"}, {"frequency_cm-1": 561, "symmetry": "Au (∥ b)", "relative_intensity": 3, "raman_active": false, "kinetic_energy": "O 73%, P 26%", "motion": "bends PO₄ groups"}, {"frequency_cm-1": 562, "symmetry": "Bg", "relative_intensity": null, "raman_active": true, "kinetic_energy": "O 79%, P 21%", "motion": "bends PO₄ groups"}, {"frequency_cm-1": 562, "symmetry": "Ag", "relative_intensity": null, "raman_active": true, "kinetic_energy": "O 78%, P 22%", "motion": "bends PO₄ groups"}, {"frequency_cm-1": 563, "symmetry": "Bu (⊥ b)", "relative_intensity": 13, "raman_active": false, "kinetic_energy": "O 73%, P 26%", "motion": "bends PO₄ groups"}, {"frequency_cm-1": 564, "symmetry": "Bg", "relative_intensity": null, "raman_active": true, "kinetic_energy": "O 81%, P 18%", "motion": "bends PO₄ groups"}, {"frequency_cm-1": 568, "symmetry": "Au (∥ b)", "relative_intensity": 8, "raman_active": false, "kinetic_energy": "O 77%, P 22%", "motion": "bends PO₄ groups"}, {"frequency_cm-1": 568, "symmetry": "Ag", "relative_intensity": null, "raman_active": true, "kinetic_energy": "O 75%, P 24%", "motion": "bends PO₄ groups"}, {"frequency_cm-1": 569, "symmetry": "Bg", "relative_intensity": null, "raman_active": true, "kinetic_energy": "O 77%, P 23%", "motion": "bends PO₄ groups"}, {"frequency_cm-1": 571, "symmetry": "Bu (⊥ b)", "relative_intensity": 6, "raman_active": false, "kinetic_energy": "O 79%, P 20%", "motion": "bends PO₄ groups"}, {"frequency_cm-1": 584, "symmetry": "Au (∥ b)", "relative_intensity": 8, "raman_active": false, "kinetic_energy": "O 78%, P 21%", "motion": "bends PO₄ groups"}, {"frequency_cm-1": 588, "symmetry": "Bu (⊥ b)", "relative_intensity": 4, "raman_active": false, "kinetic_energy": "O 82%, P 17%", "motion": "bends PO₄ groups"}, {"frequency_cm-1": 595, "symmetry": "Ag", "relative_intensity": null, "raman_active": true, "kinetic_energy": "O 82%, P 18%", "motion": "bends PO₄ groups"}, {"frequency_cm-1": 597, "symmetry": "Bu (⊥ b)", "relative_intensity": 13, "raman_active": false, "kinetic_energy": "O 75%, P 24%", "motion": "bends PO₄ groups"}, {"frequency_cm-1": 598, "symmetry": "Au (∥ b)", "relative_intensity": 1, "raman_active": false, "kinetic_energy": "O 76%, P 23%", "motion": "bends PO₄ groups"}, {"frequency_cm-1": 599, "symmetry": "Bg", "relative_intensity": null, "raman_active": true, "kinetic_energy": "O 77%, P 23%", "motion": "bends PO₄ groups"}, {"frequency_cm-1": 601, "symmetry": "Bg", "relative_intensity": null, "raman_active": true, "kinetic_energy": "O 79%, P 21%", "motion": "bends PO₄ groups"}, {"frequency_cm-1": 602, "symmetry": "Ag", "relative_intensity": null, "raman_active": true, "kinetic_energy": "O 73%, P 26%", "motion": "bends PO₄ groups"}, {"frequency_cm-1": 610, "symmetry": "Au (∥ b)", "relative_intensity": 9, "raman_active": false, "kinetic_energy": "O 78%, P 21%", "motion": "bends PO₄ groups"}, {"frequency_cm-1": 613, "symmetry": "Bu (⊥ b)", "relative_intensity": 13, "raman_active": false, "kinetic_energy": "O 79%, P 19%", "motion": "bends PO₄ groups"}, {"frequency_cm-1": 614, "symmetry": "Ag", "relative_intensity": null, "raman_active": true, "kinetic_energy": "O 77%, P 22%", "motion": "bends PO₄ groups"}, {"frequency_cm-1": 618, "symmetry": "Bg", "relative_intensity": null, "raman_active": true, "kinetic_energy": "O 76%, P 22%", "motion": "bends PO₄ groups"}, {"frequency_cm-1": 619, "symmetry": "Bu (⊥ b)", "relative_intensity": 3, "raman_active": false, "kinetic_energy": "O 78%, P 20%", "motion": "bends PO₄ groups"}, {"frequency_cm-1": 623, "symmetry": "Au (∥ b)", "relative_intensity": 3, "raman_active": false, "kinetic_energy": "O 77%, P 21%", "motion": "bends PO₄ groups"}, {"frequency_cm-1": 625, "symmetry": "Ag", "relative_intensity": null, "raman_active": true, "kinetic_energy": "O 81%, P 18%", "motion": "bends PO₄ groups"}, {"frequency_cm-1": 626, "symmetry": "Bg", "relative_intensity": null, "raman_active": true, "kinetic_energy": "O 83%, P 16%", "motion": "bends PO₄ groups"}, {"frequency_cm-1": 900, "symmetry": "Ag", "relative_intensity": null, "raman_active": true, "kinetic_energy": "O 80%, P 20%", "motion": "stretches P–O"}, {"frequency_cm-1": 900, "symmetry": "Bu (⊥ b)", "relative_intensity": 17, "raman_active": false, "kinetic_energy": "O 85%, P 15%", "motion": "stretches P–O"}, {"frequency_cm-1": 903, "symmetry": "Au (∥ b)", "relative_intensity": 6, "raman_active": false, "kinetic_energy": "O 84%, P 16%", "motion": "stretches P–O"}, {"frequency_cm-1": 911, "symmetry": "Bg", "relative_intensity": null, "raman_active": true, "kinetic_energy": "O 88%", "motion": "stretches P–O"}, {"frequency_cm-1": 937, "symmetry": "Bu (⊥ b)", "relative_intensity": 5, "raman_active": false, "kinetic_energy": "O 96%", "motion": "stretches P–O symmetrically"}, {"frequency_cm-1": 938, "symmetry": "Ag", "relative_intensity": null, "raman_active": true, "kinetic_energy": "O 96%", "motion": "stretches P–O"}, {"frequency_cm-1": 938, "symmetry": "Au (∥ b)", "relative_intensity": 2, "raman_active": false, "kinetic_energy": "O 98%", "motion": "stretches P–O symmetrically"}, {"frequency_cm-1": 940, "symmetry": "Bg", "relative_intensity": null, "raman_active": true, "kinetic_energy": "O 97%", "motion": "stretches P–O symmetrically"}, {"frequency_cm-1": 950, "symmetry": "Ag", "relative_intensity": null, "raman_active": true, "kinetic_energy": "O 73%, P 27%", "motion": "stretches P–O"}, {"frequency_cm-1": 956, "symmetry": "Au (∥ b)", "relative_intensity": 32, "raman_active": false, "kinetic_energy": "O 70%, P 29%", "motion": "stretches P–O antisymmetrically"}, {"frequency_cm-1": 963, "symmetry": "Au (∥ b)", "relative_intensity": 0, "raman_active": false, "kinetic_energy": "O 97%", "motion": "stretches P–O symmetrically"}, {"frequency_cm-1": 963, "symmetry": "Bg", "relative_intensity": null, "raman_active": true, "kinetic_energy": "O 97%", "motion": "stretches P–O symmetrically"}, {"frequency_cm-1": 966, "symmetry": "Bu (⊥ b)", "relative_intensity": 7, "raman_active": false, "kinetic_energy": "O 95%", "motion": "stretches P–O"}, {"frequency_cm-1": 967, "symmetry": "Ag", "relative_intensity": null, "raman_active": true, "kinetic_energy": "O 97%", "motion": "stretches P–O symmetrically"}, {"frequency_cm-1": 972, "symmetry": "Bg", "relative_intensity": null, "raman_active": true, "kinetic_energy": "O 66%, P 34%", "motion": "stretches P–O antisymmetrically"}, {"frequency_cm-1": 975, "symmetry": "Ag", "relative_intensity": null, "raman_active": true, "kinetic_energy": "O 60%, P 40%", "motion": "stretches P–O antisymmetrically"}, {"frequency_cm-1": 975, "symmetry": "Bu (⊥ b)", "relative_intensity": 83, "raman_active": false, "kinetic_energy": "O 64%, P 36%", "motion": "stretches P–O antisymmetrically"}, {"frequency_cm-1": 980, "symmetry": "Bg", "relative_intensity": null, "raman_active": true, "kinetic_energy": "O 60%, P 40%", "motion": "stretches P–O antisymmetrically"}, {"frequency_cm-1": 980, "symmetry": "Bu (⊥ b)", "relative_intensity": 14, "raman_active": false, "kinetic_energy": "O 66%, P 33%", "motion": "stretches P–O antisymmetrically"}, {"frequency_cm-1": 988, "symmetry": "Au (∥ b)", "relative_intensity": 2, "raman_active": false, "kinetic_energy": "O 58%, P 42%", "motion": "stretches P–O antisymmetrically"}, {"frequency_cm-1": 995, "symmetry": "Ag", "relative_intensity": null, "raman_active": true, "kinetic_energy": "O 60%, P 40%", "motion": "stretches P–O antisymmetrically"}, {"frequency_cm-1": 1000, "symmetry": "Au (∥ b)", "relative_intensity": 82, "raman_active": false, "kinetic_energy": "O 59%, P 41%", "motion": "stretches P–O antisymmetrically"}, {"frequency_cm-1": 1003, "symmetry": "Bu (⊥ b)", "relative_intensity": 14, "raman_active": false, "kinetic_energy": "O 60%, P 40%", "motion": "stretches P–O antisymmetrically"}, {"frequency_cm-1": 1010, "symmetry": "Bg", "relative_intensity": null, "raman_active": true, "kinetic_energy": "O 59%, P 41%", "motion": "stretches P–O antisymmetrically"}, {"frequency_cm-1": 1023, "symmetry": "Bu (⊥ b)", "relative_intensity": 100, "raman_active": false, "kinetic_energy": "O 59%, P 40%", "motion": "stretches P–O antisymmetrically"}, {"frequency_cm-1": 1025, "symmetry": "Au (∥ b)", "relative_intensity": 23, "raman_active": false, "kinetic_energy": "O 58%, P 42%", "motion": "stretches P–O antisymmetrically"}, {"frequency_cm-1": 1029, "symmetry": "Ag", "relative_intensity": null, "raman_active": true, "kinetic_energy": "O 60%, P 39%", "motion": "stretches P–O antisymmetrically"}, {"frequency_cm-1": 1034, "symmetry": "Bg", "relative_intensity": null, "raman_active": true, "kinetic_energy": "O 60%, P 40%", "motion": "stretches P–O antisymmetrically"}, {"frequency_cm-1": 1041, "symmetry": "Bg", "relative_intensity": null, "raman_active": true, "kinetic_energy": "O 59%, P 41%", "motion": "stretches P–O antisymmetrically"}, {"frequency_cm-1": 1047, "symmetry": "Bu (⊥ b)", "relative_intensity": 93, "raman_active": false, "kinetic_energy": "O 58%, P 41%", "motion": "stretches P–O antisymmetrically"}, {"frequency_cm-1": 1047, "symmetry": "Ag", "relative_intensity": null, "raman_active": true, "kinetic_energy": "O 59%, P 41%", "motion": "stretches P–O antisymmetrically"}, {"frequency_cm-1": 1048, "symmetry": "Au (∥ b)", "relative_intensity": 17, "raman_active": false, "kinetic_energy": "O 59%, P 41%", "motion": "stretches P–O antisymmetrically"}, {"frequency_cm-1": 1057, "symmetry": "Au (∥ b)", "relative_intensity": 0, "raman_active": false, "kinetic_energy": "O 59%, P 41%", "motion": "stretches P–O antisymmetrically"}, {"frequency_cm-1": 1060, "symmetry": "Bu (⊥ b)", "relative_intensity": 49, "raman_active": false, "kinetic_energy": "O 58%, P 42%", "motion": "stretches P–O antisymmetrically"}, {"frequency_cm-1": 1075, "symmetry": "Bg", "relative_intensity": null, "raman_active": true, "kinetic_energy": "O 57%, P 43%", "motion": "stretches P–O antisymmetrically"}, {"frequency_cm-1": 1077, "symmetry": "Ag", "relative_intensity": null, "raman_active": true, "kinetic_energy": "O 57%, P 43%", "motion": "stretches P–O antisymmetrically"}, {"frequency_cm-1": 1080, "symmetry": "Ag", "relative_intensity": null, "raman_active": true, "kinetic_energy": "O 57%, P 43%", "motion": "stretches P–O antisymmetrically"}, {"frequency_cm-1": 1084, "symmetry": "Bu (⊥ b)", "relative_intensity": 66, "raman_active": false, "kinetic_energy": "O 59%, P 41%", "motion": "stretches P–O antisymmetrically"}, {"frequency_cm-1": 1087, "symmetry": "Au (∥ b)", "relative_intensity": 30, "raman_active": false, "kinetic_energy": "O 57%, P 43%", "motion": "stretches P–O antisymmetrically"}, {"frequency_cm-1": 1087, "symmetry": "Bg", "relative_intensity": null, "raman_active": true, "kinetic_energy": "O 56%, P 44%", "motion": "stretches P–O antisymmetrically"}, {"frequency_cm-1": 1094, "symmetry": "Ag", "relative_intensity": null, "raman_active": true, "kinetic_energy": "O 58%, P 41%", "motion": "stretches P–O antisymmetrically"}, {"frequency_cm-1": 1096, "symmetry": "Au (∥ b)", "relative_intensity": 0, "raman_active": false, "kinetic_energy": "O 56%, P 43%", "motion": "stretches P–O antisymmetrically"}, {"frequency_cm-1": 1106, "symmetry": "Bg", "relative_intensity": null, "raman_active": true, "kinetic_energy": "O 57%, P 43%", "motion": "stretches P–O antisymmetrically"}, {"frequency_cm-1": 1116, "symmetry": "Bu (⊥ b)", "relative_intensity": 9, "raman_active": false, "kinetic_energy": "O 57%, P 43%", "motion": "stretches P–O antisymmetrically"}, {"frequency_cm-1": 1135, "symmetry": "Bg", "relative_intensity": null, "raman_active": true, "kinetic_energy": "O 60%, P 40%", "motion": "stretches P–O antisymmetrically"}, {"frequency_cm-1": 1137, "symmetry": "Ag", "relative_intensity": null, "raman_active": true, "kinetic_energy": "O 58%, P 42%", "motion": "stretches P–O antisymmetrically"}, {"frequency_cm-1": 1138, "symmetry": "Au (∥ b)", "relative_intensity": 8, "raman_active": false, "kinetic_energy": "O 60%, P 40%", "motion": "stretches P–O antisymmetrically"}, {"frequency_cm-1": 1145, "symmetry": "Bu (⊥ b)", "relative_intensity": 10, "raman_active": false, "kinetic_energy": "O 58%, P 42%", "motion": "stretches P–O antisymmetrically"}]}, "ground_state": {"method": "r²SCAN+U", "program": "dft", "energy_above_hull_meV_per_atom": 0, "magnetic_order": "ferrimagnetic", "kind_of_order_is_decided_in_this_method": false}, "notes_on_the_results": {"notes": ["The second strongest line, at 1047 cm⁻¹, is 93% as strong as the strongest, so a small error could make them change places.", "The Born charges, as means over directions and each element's atoms, are 2.50 for Sr, 2.11 for Ni, 3.30 for P and −1.71 for O. A line's dipole needn't follow from the mean Born charges, since their principal values run from 1.14 to 2.69 for Ni and from −2.76 to −1.02 for O.", "The remaining notes are on the crystal's structure and ground state.", "The magnetic order is undecided, since the lowest states are too close to rank with confidence.", "The gap depends on the order: in r²SCAN+U and on the same k-points, another state, with opposed spins and no net moment, has a gap that is 0.06 eV wider."]}, "run_times": {"this_property": ["r²SCAN+U finite-difference Γ-point phonons with their ground state (78 atoms, 12 k-points, spin-polarised): 2.1 h on 16 vCPUs (Intel Xeon).", "r²SCAN+U single point with Berry-phase polarisation, 118 runs (78 atoms, 18 k-points, spin-polarised): 46 s to 4.5 min each on 16 vCPUs, summing to 3.6 h.", "HSE06 single point (78 atoms, 4 k-points, spin-polarised): 1.7 min on 16 vCPUs (AMD EPYC).", "HSE06 DFPT permittivity and Born charges with their ground state (78 atoms, 4 k-points, further k-points of its own for the field's response, spin-polarised): 61 min on 32 vCPUs (Intel Xeon).", "Together these used 125 vCPU-hours."]}}